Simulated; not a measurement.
{"formula": "Rb2PaU2S6", "space_group": "C2/m", "property": "refractive index and optical absorption", "method": {"name": "r²SCAN+rVV10 by independent particles, moved to HSE06's gap, without excitons, local fields, phonons or spin–orbit coupling", "program": "dft", "known_error": "In our test on PbTe, whose gap spin–orbit coupling nearly closes, this method falsely made it a solar cell of 28% efficiency."}, "notes": ["Spin–orbit coupling, which is left out, splits a partly filled f shell, and may change the gap and this spectrum markedly.", "The onsets share the error of HSE06's gap. We have no test on such magnets, and in our tests on four magnetic dioxides of actinides HSE06 missed the measured gap by 0.3 eV on average.", "Coordinates of k are in the reciprocal axes of the conventional cell.", "The remaining notes are on the crystal's structure and ground state.", "Few compounds of Pa have been made, so a missing competing phase is likelier than usual.", "A partly filled 5f shell has several states in r²SCAN, and a calculation can end in one that is up to 0.1 eV per atom above the lowest, with another gap and another ranking of the magnetic orders.", "The ground state's moments on protactinium and uranium are the spins alone, without the orbital moments that spin–orbit coupling brings. The real moments on protactinium and uranium, and their order, may be quite different, or they may vanish.", "r²SCAN puts the filled 5f levels of protactinium and uranium too high and the empty ones too low, so the real gap may be much wider than r²SCAN's.", "The ground state's two gaps alone don't show whether spin–orbit coupling has inverted the bands.", "With spin–orbit coupling a gap in r²SCAN+rVV10 is usually too narrow, unless the bands are inverted, so it needn't be nearer the real one than the gap without.", "r²SCAN+rVV10 can choose the wrong magnetic order, or give one to a crystal that really has none."], "caution": "Some of these results are doubtful; see the notes after them.", "values": {"refractive_index_at_long_wavelengths": 3.0, "electronic_permittivity": 8.98, "refractive_index_at_589_nm": 1.96, "refractive_index_at_589_nm_by_polarisation": {"along b": 1.82, "at 6° from a": 1.91, "nearly perpendicular to the ab plane": 2.21}, "birefringence_at_long_wavelengths": 1.211, "birefringence_at_589_nm": 0.386, "abbe_number": null, "onset_of_direct_absorption_at_1_per_μm_eV": 0.88, "onset_above_band_gap_eV": 0.02, "onset_of_direct_absorption_at_10_per_μm_eV": 1.0, "direct_absorption_at_589_nm_per_μm": 13, "efficiency_of_an_ideal_solar_cell_0.5_μm_thick_by_direct_absorption_percent": 27.7}, "structure": {"cell": {"a": 7.061, "b": 12.183, "c": 8.147, "beta": 106.77}, "sites": [["Rb", "4g", 0, 0.1682, 0], ["Pa", "2c", 0, 0, 0.5], ["U", "4h", 0, 0.3346, 0.5], ["S", "4i", 0.2599, 0, 0.3059], ["S", "8j", 0.2271, 0.1644, 0.6929]], "relaxed_in": "r²SCAN+rVV10", "starting_structure": "a calculated one from the Alexandria database"}, "ground_state": {"method": "r²SCAN+rVV10", "program": "dft", "energy_above_hull_meV_per_atom": 36, "magnetic_order": "ferromagnetic", "kind_of_order_is_decided_in_this_method": false}, "notes_on_the_results": {"notes": ["Spin–orbit coupling takes much of r²SCAN+rVV10's gap, so this spectrum, which lacks it, may be far from the real one.", "Every transition is moved up by 0.58 eV, which makes the least direct gap 0.87 eV, as in HSE06. That is also its band gap.", "The transition across r²SCAN+rVV10's least direct gap, at a point near k = (0.06, 1, −0.05), is weak: its Kane energy 2|p|²/m is 0.31 eV, as a mean over polarisations. That is summed over the 3 transitions within about 0.03 eV of the lowest. The first transition at that point whose mean Kane energy is 1 eV or more lies 2.98 eV higher.", "Some polarisation reaches 1 per μm at 0.87 eV, and at 1.02 eV all of them do, a spread of 0.15 eV. The first polarisation lies along b and the last perpendicular to the ab plane, 90° apart.", "Up to 8 eV, the mean ε₂, smoothed by 0.1 eV, has peaks of 13 at 1.2 eV, 1.9 at 2.2 eV and 4.8 at 4.5 eV.", "Light of 589 nm lies above the direct gap, so the index there is the real part of a complex one, which we haven't tested and which can change fast with the wavelength. The mean index rises by 0.2971 from 656 to 486 nm, for an Abbe number of 3.2, which doesn't count, since the crystal absorbs at or near those wavelengths.", "Sunlight (AM1.5G) offers 52.1 mA/cm² above the band gap of 0.87 eV, of which a film 500 nm thick on a mirror, with no reflection at its front, absorbs 51.9. With only the radiative loss of a perfect absorber with that gap, a film's efficiency would be 27.7%. That is as uncertain as the absorption near the edge.", "The shift exceeds the gap that it corrects, so the strength of the absorption near the edge is uncertain. Where that absorption is strong, the index is uncertain too, even at long wavelengths. In a magnet one shift for all transitions is crude, and those within an ion's own shell, which colour many such crystals, are missing. With Pa and uranium, spin–orbit coupling could lower the edge by anything from almost nothing to about 1.2 eV, and no value from this spectrum is corrected for that. If p, d or f levels of Pa and uranium form a band edge, spin–orbit coupling mixes them, which can brighten a weak or forbidden transition, though not one that parity forbids, and can shrink the spread between polarisations. r²SCAN+rVV10 misplaces the f levels of Pa and uranium, so the transitions from or to them are unreliable.", "The remaining notes are on the crystal's structure and ground state.", "The magnetic order is undecided, since the lowest states are too close to rank with confidence.", "The gap depends on the order: in r²SCAN+rVV10 and on the same k-points, another state, with opposed spins and no net moment, has a gap that is 0.10 eV wider."]}, "run_times": {"this_property": ["HSE06 single point with band energies, 3 runs (11 atoms, 3×3×3 k-mesh, spin-polarised): from 4.9 min (bands at 9 k-points) to 10 min (bands at 5 k-points) on 16 vCPUs (Intel Xeon), summing to 25 min.", "PBEsol+U single point, 2 runs (11 atoms, 8 k-points, spin-polarised): 31 s to 2.1 min each on 4 vCPUs (Intel Xeon).", "PBEsol+U search for the lowest filling of the orbitals (11 atoms, 8 k-points, spin-polarised, light settings): 85 s on 4 vCPUs (Intel Xeon).", "r²SCAN+rVV10 single point with independent-particle optics, 2 runs (11 atoms, 108 k-points, spin-polarised): 93 s (1 k-point for the optics, 51 empty bands) and 20 min (95 empty bands, k·p interpolation between the k-points) on 16 vCPUs (Intel Xeon).", "Together these used 13 vCPU-hours."]}}